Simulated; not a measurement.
{"formula": "Ca6AgIn3", "space_group": "P2_1/m", "property": "Bader charges", "method": {"name": "r²SCAN, with Bader's analysis of the density", "program": "our DFT code", "known_error": "In our tests on over 100 crystals, our DFT code's and VASP's mean charges of an element differed by 0.01 e in the median, and by about 0.3 e at most, in perchlorates, where our DFT code's match a calculation with all the electrons."}, "notes": ["Sites are numbered by element in the order of the structure's list, and are given only where an element's atoms differ by 0.05 e or more.", "A Bader charge is not an oxidation state: in a salt it's usually smaller, and in an alloy it also counts how the atoms share the space.", "Our own script averages the atoms' charges, and gives any maximum of the density on a bond between two like atoms of a non-metal or metalloid to those atoms.", "Electrons between the atoms, as in an electride, count as an atom's unless the density has a maximum there."], "values": {"mean_charges_e": {"Ca": 1.25, "Ag": -2.07, "In": -1.82}, "charges_of_unlike_sites_e": {"Ca1": 1.26, "Ca2": 1.3, "Ca3": 1.2, "Ca4": 1.23, "Ca5": 1.27, "Ca6": 1.27, "In1": -1.36, "In2": -2.4, "In3": -1.69}, "mean_basin_volumes_Å3": {"Ca": 17.2, "Ag": 47.2, "In": 48.2}}, "structure": {"cell": {"a": 9.466, "b": 5.406, "c": 12.387, "beta": 111.45}, "sites": [["Ca", "2e", 0.0246, 0.25, 0.4201], ["Ca", "2e", 0.2586, 0.25, 0.0011], ["Ca", "2e", 0.3655, 0.25, 0.3549], ["Ca", "2e", 0.3832, 0.25, 0.6435], ["Ca", "2e", 0.6578, 0.25, 0.1778], ["Ca", "2e", 0.8288, 0.25, 0.8392], ["Ag", "2e", 0.5449, 0.25, 0.9091], ["In", "2e", 0.0828, 0.25, 0.7209], ["In", "2e", 0.736, 0.25, 0.5265], ["In", "2e", 0.9749, 0.25, 0.1326]], "relaxed_in": "r²SCAN", "starting_structure": "a calculated one from the Alexandria database"}, "ground_state": {"method": "r²SCAN", "program": "our DFT code", "energy_above_hull_meV_per_atom": 35, "magnetic_order": "none"}, "run_times": {"this_property": ["Our DFT code, r²SCAN single point with Bader charges (20 atoms, 160 k-points): 34 s on 16 vCPUs (Intel Xeon)."]}}